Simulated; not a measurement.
{"material": "amorphous SiO₂/largely crystalline HfO₂ with an oxide layer of 75% Sc and 25% Ti", "family": "dipole layers between amorphous silica and largely crystalline hafnia", "design": {"dopant": "Ti", "codopant": "Sc", "share": 75}, "added_cations_1e14_per_cm2": {"Sc": 5.44, "Ti": 1.81}, "method": "Learned potentials made this structure. NEP89 quenched the two films, and PET-MAD relaxed them, and then, with every mass set to 25 u, melted the middle of the stack at 5000 K, held it at 3200 K for 4.5 ps, cooled it to 1400 K in 9 ps and then to 100 K, and relaxed it. r²SCAN at 500 eV (PAW, Γ point, dipole correction) then relaxed it for up to 12 steps, towards 0.12 eV/Å. Atoms tagged 0 stayed where the potentials put them, and those tagged 2 moved as one body. The undoped stacks' and crystalline oxides' values were calculated beforehand in the DFT code, with the same PAW files. A threshold shift is the vacuum step of a blank, which is the same stack with a layer of HfO₂, less this stack's.", "check_against_measurements": "This method missed its check: for six elements, differences between mean shifts were 0.32 V off, where 0.25 was allowed and predicting no change gives 0.44. That supports a large change's direction, and not its size. The other quantities are unchecked. Measured with Sc alone, in other stacks: −0.05 V for a whole film of its oxide, with fixed charge taken out (Adachi et al., ECS Transactions 11(4), 157, 2007). Measured with Ti alone, in other stacks: about +0.25 V for 1 nm of its oxide (Maeng et al., Applied Physics Letters 96, 082905, 2010).", "limits": "There is no silicon channel, gate metal or fixed charge, and the layer was put at the interface by hand. The potentials have no explicit long-range electrostatics. PET-MAD's energies favour large dipoles more than r²SCAN's do, so it probably exaggerates differences between layers. The slab's free faces can set its gap. The melt's height is fixed by an assumed volume for each oxide, which the added thickness mostly repeats.", "note": "This is one small glass. Its step scatters from glass to glass by 0.6 to 1.2 V, depending on the layer, so only the mean of many is a prediction. A state's shares are as the DFT code divides it among the atoms, and another division would give other shares.", "zero_of_the_shifts": "The blank only adds HfO₂ to HfO₂, which should shift nothing, yet its vacuum step lies 0.26 ± 0.05 V from that of the stack with no layer, for an unknown cause. So the zero of these shifts is unsure by about that much, and those from the blank were mostly more negative than the measured ones. This layer's mean shift is negative from the blank and positive from the stack with no layer, so the calculation doesn't show which way it moves a threshold.", "threshold_shift_of_all_cells_V": {"mean": -0.134, "standard_error": 0.06, "cells": 128, "mean_from_the_stack_with_no_layer": 0.131}, "r2SCAN": {"vacuum_step_hafnia_less_silica_eV": -0.58, "slab_gap_eV": 3.612, "highest_filled_state_shares": {"Si": 0.0, "O": 0.96, "Hf": 0.04, "Ti": 0.0, "Sc": 0.0}, "lowest_empty_state_shares": {"Si": 0.0, "O": 0.19, "Hf": 0.03, "Ti": 0.75, "Sc": 0.02}, "threshold_shift_V": -0.825, "largest_force_left_eV_per_angstrom": 0.108, "dopants": {"Sc": {"effective_coordination_number": 4.58, "oxygen_bond_angstrom": 2.065, "share_of_its_oxygens_on_Si": 0.38, "share_of_its_oxygens_on_Hf": 0.52}, "Ti": {"effective_coordination_number": 4.92, "oxygen_bond_angstrom": 1.934, "share_of_its_oxygens_on_Si": 0.0, "share_of_its_oxygens_on_Hf": 0.78}}, "Si_O_Si_bridges": 44, "oxygens_on_one_Si": 8, "O_O_bonds": 0}, "structure_from_the_learned_potentials": {"cell_angstrom": [10.5, 10.5, 29.0], "elements": "Si O Si O O Si Si O Si O O O O Si O Si O O O O Si O Si O O Si Si Si O O O O Si O O Si O O O Si O O O Si O Si O O O O O O O Si Si O O O O O O O Si Si Si O Si O O Si O O O Hf O O O Hf Hf O Hf O O O O O O O O O O Hf O O O Hf O O O Hf O O O O O Hf O O O Hf O Hf O Hf Hf O Hf O O O O O Hf Hf O Hf Hf O O O Hf O Hf Hf O O Hf O O O Hf O Hf Hf Ti O O O Sc Ti O O O O O O Sc Sc Sc O Sc O Sc O O", "tags": "000011000110111111111010000111101010110101001101010011001110000000001100122111212212122122211111112122112221221221221211122211112212211221222111111111111111111111111", "positions_angstrom": [[4.75, 7.036, 8.781], [2.42, 5.132, 6.035], [0.911, 1.338, 6.3], [9.968, 1.146, 5.531], [7.954, 1.729, 12.144], [7.286, 5.582, 9.431], [4.015, 5.354, 6.413], [6.361, 6.863, 8.991], [9.177, 10.267, 5.964], [2.156, 9.018, 9.45], [5.988, 0.073, 12.127], [8.077, 5.046, 8.134], [2.173, 5.988, 12.475], [4.679, 9.952, 12.877], [6.27, 4.483, 10.038], [9.938, 8.472, 11.549], [2.144, 0.652, 11.059], [9.506, 7.18, 12.423], [4.364, 0.48, 9.449], [1.657, 6.31, 9.186], [2.172, 4.742, 9.49], [4.184, 5.686, 8.022], [3.138, 10.122, 10.217], [8.884, 2.545, 8.246], [4.571, 6.675, 5.624], [6.017, 2.934, 6.388], [1.333, 4.062, 6.628], [6.436, 1.502, 11.558], [0.783, 9.149, 12.154], [5.016, 5.275, 12.3], [3.769, 9.363, 11.595], [9.097, 10.41, 7.604], [1.432, 4.557, 12.26], [2.568, 8.235, 5.644], [1.74, 0.4, 13.858], [8.727, 3.839, 7.272], [8.782, 9.623, 11.684], [6.844, 1.286, 9.996], [7.56, 3.459, 6.183], [8.991, 5.673, 12.079], [10.188, 4.301, 6.635], [5.408, 2.754, 11.718], [1.618, 2.688, 5.794], [0.97, 7.788, 8.996], [10.22, 8.026, 9.994], [9.105, 0.718, 11.544], [4.386, 8.223, 7.72], [10.383, 1.143, 12.406], [6.209, 0.022, 7.64], [9.614, 0.863, 10.032], [0.701, 8.116, 7.462], [10.209, 9.089, 5.443], [3.637, 4.326, 10.18], [1.235, 0.225, 12.354], [6.171, 10.5, 6.01], [0.667, 1.459, 7.9], [8.449, 5.794, 10.556], [2.108, 3.343, 13.107], [4.154, 7.133, 10.256], [5.818, 1.536, 5.548], [7.659, 10.104, 5.434], [1.819, 3.884, 8.15], [4.148, 8.184, 6.098], [5.887, 1.155, 8.749], [1.2, 8.951, 6.158], [4.926, 4.071, 5.995], [9.696, 1.158, 8.49], [5.078, 9.391, 5.508], [10.268, 4.687, 12.567], [5.02, 4.24, 11.033], [1.77, 10.483, 6.17], [5.759, 2.565, 7.958], [6.322, 5.333, 17.647], [4.254, 2.575, 23.142], [0.254, 9.579, 21.554], [6.246, 4.275, 19.982], [2.509, 7.439, 16.002], [2.868, 7.691, 18.047], [6.92, 7.825, 22.039], [1.097, 6.378, 17.794], [4.257, 6.074, 23.141], [3.111, 0.826, 23.564], [4.219, 7.848, 19.626], [5.553, 7.824, 23.511], [1.449, 7.886, 19.899], [0.256, 6.077, 21.553], [5.505, 9.578, 21.555], [7.734, 4.057, 15.433], [0.301, 4.325, 23.508], [8.03, 2.575, 21.75], [8.033, 6.076, 21.748], [8.236, 4.824, 17.325], [8.802, 5.371, 19.182], [4.238, 0.687, 13.79], [4.41, 2.848, 17.877], [0.224, 2.694, 19.443], [4.634, 8.738, 17.348], [6.844, 0.715, 19.912], [8.361, 4.326, 23.561], [10.472, 6.269, 19.468], [5.502, 2.577, 21.555], [3.112, 7.826, 23.563], [1.568, 0.921, 19.883], [6.736, 7.703, 19.866], [0.251, 2.574, 21.551], [9.506, 2.574, 23.138], [3.11, 4.326, 23.566], [10.293, 8.627, 15.62], [5.552, 4.324, 23.511], [9.509, 9.574, 23.142], [4.446, 0.612, 19.172], [9.505, 6.074, 23.139], [0.304, 0.826, 23.511], [4.39, 4.492, 16.642], [1.669, 4.326, 22.038], [2.782, 9.576, 21.751], [0.345, 9.622, 19.407], [5.505, 6.075, 21.554], [10.313, 2.132, 15.167], [7.264, 2.33, 17.975], [1.722, 2.71, 18.179], [8.363, 0.827, 23.566], [4.256, 9.576, 23.14], [6.919, 0.826, 22.04], [7.249, 9.626, 17.986], [5.607, 9.36, 19.252], [5.526, 6.139, 19.408], [9.054, 6.61, 16.719], [2.78, 2.576, 21.753], [2.783, 6.074, 21.752], [2.812, 1.058, 18.145], [5.552, 0.827, 23.513], [1.669, 0.825, 22.036], [0.608, 6.783, 15.912], [5.2, 5.948, 15.272], [8.031, 9.576, 21.758], [1.671, 7.826, 22.037], [9.356, 0.029, 16.934], [8.362, 7.823, 23.565], [0.303, 7.827, 23.51], [6.918, 4.326, 22.037], [9.776, 3.4, 17.774], [3.155, 2.253, 14.468], [5.757, 2.408, 19.32], [8.651, 8.557, 16.806], [1.826, 9.702, 17.948], [9.562, 0.862, 19.439], [0.065, 4.892, 15.316], [6.158, 4.662, 14.113], [8.141, 0.733, 18.246], [7.901, 4.984, 13.03], [9.6, 8.254, 18.724], [2.284, 1.288, 16.132], [1.22, 4.212, 10.679], [3.855, 5.839, 18.109], [7.239, 8.345, 15.745], [0.5, 0.218, 15.554], [9.304, 3.691, 14.297], [3.826, 7.032, 12.16], [2.672, 3.944, 15.824], [0.864, 3.311, 16.431], [4.91, 3.268, 14.86], [5.301, 7.947, 15.605], [1.012, 4.478, 19.965], [4.818, 8.506, 13.638]]}, "structure_after_r2SCAN": {"cell_angstrom": [10.5, 10.5, 29.0], "elements": "Si O Si O O Si Si O Si O O O O Si O Si O O O O Si O Si O O Si Si Si O O O O Si O O Si O O O Si O O O Si O Si O O O O O O O Si Si O O O O O O O Si Si Si O Si O O Si O O O Hf O O O Hf Hf O Hf O O O O O O O O O O Hf O O O Hf O O O Hf O O O O O Hf O O O Hf O Hf O Hf Hf O Hf O O O O O Hf Hf O Hf Hf O O O Hf O Hf Hf O O Hf O O O Hf O Hf Hf Ti O O O Sc Ti O O O O O O Sc Sc Sc O Sc O Sc O O", "tags": "000011000110111111111010000111101010110101001101010011001110000000001100122111212212122122211111112122112221221221221211122211112212211221222111111111111111111111111", "positions_angstrom": [[4.75, 7.036, 8.781], [2.42, 5.132, 6.035], [0.911, 1.338, 6.3], [9.968, 1.146, 5.531], [7.908, 1.757, 12.139], [7.276, 5.588, 9.417], [4.015, 5.354, 6.413], [6.361, 6.863, 8.991], [9.177, 10.267, 5.964], [2.133, 9.046, 9.417], [5.939, 0.102, 12.107], [8.077, 5.046, 8.134], [2.1, 6.038, 12.389], [4.598, 10.027, 12.834], [6.26, 4.494, 10.032], [9.916, 8.522, 11.532], [2.091, 0.708, 11.007], [9.471, 7.24, 12.418], [4.339, 0.52, 9.414], [1.664, 6.322, 9.16], [2.154, 4.754, 9.476], [4.184, 5.686, 8.022], [3.093, 10.174, 10.176], [8.884, 2.545, 8.246], [4.571, 6.675, 5.624], [6.017, 2.934, 6.388], [1.333, 4.062, 6.628], [6.396, 1.529, 11.55], [0.756, 9.208, 12.128], [4.948, 5.315, 12.242], [3.715, 9.43, 11.545], [9.097, 10.41, 7.604], [1.347, 4.613, 12.197], [2.568, 8.235, 5.644], [1.684, 0.487, 13.825], [8.727, 3.839, 7.272], [8.74, 9.652, 11.664], [6.833, 1.292, 9.996], [7.56, 3.459, 6.183], [8.934, 5.749, 12.04], [10.188, 4.301, 6.635], [5.363, 2.778, 11.688], [1.618, 2.688, 5.794], [0.97, 7.788, 8.996], [10.223, 8.036, 9.995], [9.058, 0.749, 11.533], [4.386, 8.223, 7.72], [10.334, 1.188, 12.378], [6.209, 0.022, 7.64], [9.59, 0.863, 10.025], [0.701, 8.116, 7.462], [10.209, 9.089, 5.443], [3.608, 4.321, 10.153], [1.196, 0.291, 12.32], [6.171, 10.5, 6.01], [0.667, 1.459, 7.9], [8.439, 5.869, 10.511], [2.024, 3.395, 13.013], [4.138, 7.153, 10.242], [5.818, 1.536, 5.548], [7.659, 10.104, 5.434], [1.819, 3.884, 8.15], [4.148, 8.184, 6.098], [5.887, 1.155, 8.749], [1.2, 8.951, 6.158], [4.926, 4.071, 5.995], [9.696, 1.158, 8.49], [5.078, 9.391, 5.508], [10.185, 4.735, 12.489], [4.988, 4.261, 11.001], [1.77, 10.483, 6.17], [5.759, 2.565, 7.958], [6.09, 5.618, 17.495], [3.949, 2.856, 22.991], [-0.052, 9.86, 21.403], [5.977, 4.551, 19.824], [2.272, 7.67, 15.867], [2.603, 7.936, 17.916], [6.615, 8.106, 21.888], [0.862, 6.607, 17.658], [3.951, 6.355, 22.99], [2.806, 1.107, 23.413], [3.932, 8.118, 19.49], [5.248, 8.104, 23.361], [1.161, 8.168, 19.739], [-0.049, 6.358, 21.403], [5.199, 9.858, 21.405], [7.577, 4.224, 15.346], [-0.004, 4.606, 23.358], [7.725, 2.856, 21.6], [7.727, 6.356, 21.598], [8.004, 5.066, 17.21], [8.559, 5.591, 19.071], [4.17, 0.771, 13.735], [4.148, 3.094, 17.774], [-0.039, 2.97, 19.29], [4.404, 8.964, 17.228], [6.586, 0.99, 19.757], [8.055, 4.606, 23.411], [10.217, 6.522, 19.327], [5.196, 2.857, 21.404], [2.807, 8.107, 23.412], [1.285, 1.166, 19.74], [6.464, 7.974, 19.707], [-0.054, 2.855, 21.4], [9.2, 2.855, 22.988], [2.804, 4.607, 23.416], [10.083, 8.859, 15.507], [5.246, 4.605, 23.36], [9.203, 9.855, 22.991], [4.196, 0.863, 19.061], [9.2, 6.355, 22.988], [-0.001, 1.107, 23.36], [4.165, 4.723, 16.517], [1.364, 4.606, 21.887], [2.477, 9.857, 21.601], [0.064, 9.899, 19.251], [5.199, 6.356, 21.403], [10.205, 2.3, 15.074], [7.013, 2.627, 17.837], [1.483, 2.965, 18.059], [8.057, 1.108, 23.415], [3.951, 9.856, 22.99], [6.614, 1.106, 21.89], [6.996, 9.917, 17.826], [5.346, 9.624, 19.096], [5.263, 6.412, 19.258], [8.843, 6.832, 16.591], [2.474, 2.857, 21.602], [2.478, 6.355, 21.601], [2.57, 1.314, 18.054], [5.247, 1.108, 23.362], [1.363, 1.106, 21.886], [0.373, 7.003, 15.772], [4.99, 6.09, 15.102], [7.726, 9.857, 21.607], [1.366, 8.106, 21.887], [9.139, 0.259, 16.808], [8.057, 8.103, 23.414], [-0.002, 8.108, 23.359], [6.613, 4.606, 21.887], [9.55, 3.647, 17.612], [3.058, 2.356, 14.403], [5.505, 2.677, 19.188], [8.441, 8.814, 16.691], [1.525, 9.976, 17.76], [9.289, 1.136, 19.286], [-0.124, 5.098, 15.177], [6.027, 4.763, 14.055], [7.883, 1.016, 18.084], [7.806, 5.079, 12.95], [9.335, 8.515, 18.556], [2.156, 1.498, 16.051], [1.157, 4.241, 10.624], [3.609, 6.095, 17.948], [7.021, 8.534, 15.649], [0.376, 0.378, 15.519], [9.147, 3.817, 14.211], [3.781, 7.074, 12.15], [2.503, 4.135, 15.657], [0.694, 3.555, 16.299], [4.784, 3.386, 14.815], [5.11, 8.081, 15.552], [0.754, 4.749, 19.81], [4.707, 8.574, 13.575]]}, "run_times": ["melt and quench of 2 cells with the learned potential PET-MAD, 64 runs (165 atoms): 2,443 to 5,454 s each on 4 vCPUs (AMD EPYC, Intel Xeon).", "r²SCAN relaxation, 128 runs (165 atoms): 82 to 1,142 s each on 16 vCPUs (AMD EPYC, Intel Xeon).", "HSE06 single point, 4 runs (165 atoms): 401 to 666 s each on 16 vCPUs (AMD EPYC)."]}